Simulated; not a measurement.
{"formula": "Ba4Ti3O10", "space_group": "I4/mmm", "property": "electronic permittivity and Born charges", "method": {"name": "HSE06 perturbation theory, with the ions held, on the structure from r²SCAN", "program": "dft", "known_error": "In our tests of HSE06 on 19 crystals without moments, the electronic permittivity was typically 2% from the measured one, and at worst 35% too low."}, "notes": ["Those differ slightly, which adds to the error of any difference between the runs, and can by itself fail a check.", "The indices and the reflectance, at normal incidence, hold well below the gap and above the vibrations, and the polarisability is by Clausius and Mossotti's relation. A single permittivity is a mean over directions, and the single index and the reflectance follow from the mean electronic permittivity. The principal indices are listed lowest first, and the birefringence is their spread.", "Tensors have x along a and y in the plane of a and b, and a Born tensor is that of the atom at its site's listed position, with a row for each direction of the field. An element's sites are numbered in the structure's order.", "The remaining notes are on the crystal's structure and ground state.", "The gap in r²SCAN is typically 20 to 30% too narrow, by our tests."], "caution": "Some of these results are doubtful; see the notes after them.", "values": {"electronic_permittivity": 4.91, "refractive_index": 2.21, "principal_refractive_indices": [2.193, 2.226, 2.226], "birefringence": 0.033, "reflectance_below_the_gap": 0.143, "electronic_polarisability_Å3_per_formula_unit": 31.7, "electronic_permittivity_tensor": [[4.95, 0, 0], [0, 4.95, 0], [0, 0, 4.81]], "born_charges_e": [{"site": "Ba1", "mean": 2.81, "tensor": [[2.67, 0, 0], [0, 2.67, 0], [0, 0, 3.1]]}, {"site": "Ba2", "mean": 2.65, "tensor": [[2.76, 0, 0], [0, 2.76, 0], [0, 0, 2.45]]}, {"site": "Ti1", "mean": 6.61, "tensor": [[6.85, 0, 0], [0, 6.85, 0], [0, 0, 6.13]]}, {"site": "Ti2", "mean": 6.35, "tensor": [[6.61, 0, 0], [0, 6.61, 0], [0, 0, 5.84]]}, {"site": "O1", "mean": -3.12, "tensor": [[-2.1, 0, 0], [0, -5.46, 0], [0, 0, -1.82]]}, {"site": "O2", "mean": -3.03, "tensor": [[-2.1, 0, 0], [0, -2.1, 0], [0, 0, -4.89]]}, {"site": "O3", "mean": -2.84, "tensor": [[-2.19, 0, 0], [0, -2.19, 0], [0, 0, -4.13]]}, {"site": "O4", "mean": -3.07, "tensor": [[-2.12, 0, 0], [0, -5.28, 0], [0, 0, -1.81]]}]}, "structure": {"cell": {"a": 4.002, "c": 29.332}, "sites": [["Ba", "4e", 0, 0, 0.2987], ["Ba", "4e", 0, 0, 0.4325], ["Ti", "2a", 0, 0, 0], ["Ti", "4e", 0, 0, 0.1373], ["O", "4c", 0, 0.5, 0], ["O", "4e", 0, 0, 0.0679], ["O", "4e", 0, 0, 0.2033], ["O", "8g", 0, 0.5, 0.1369]], "relaxed_in": "r²SCAN", "starting_structure": "a guess, made by putting other elements into another crystal's structure, and relaxing or resizing it with learned potentials"}, "ground_state": {"method": "r²SCAN", "program": "dft", "energy_above_hull_meV_per_atom": 7, "magnetic_order": "none"}, "notes_on_the_results": {"notes": ["The field's k-mesh was a little too coarse. So HSE06's response is corrected by two thirds of the change that r²SCAN shows from that mesh to a converged one, since HSE06's electronic permittivity changed by about that share in our tests. Uncorrected, the mean electronic permittivity is 4.88.", "The structure's stability wasn't tested in HSE06. In r²SCAN a vibration at Γ is imaginary, at 203i cm⁻¹."]}, "run_times": {"this_property": ["HSE06 single point (17 atoms, 25 k-points): 13 s on 16 vCPUs (AMD EPYC).", "HSE06 DFPT permittivity and Born charges with their ground state (17 atoms, 25 k-points): 7.8 min on 16 vCPUs (AMD EPYC).", "r²SCAN DFPT permittivity and Born charges with their ground state (17 atoms, 25 k-points): 1.7 min on 4 vCPUs (AMD EPYC).", "r²SCAN DFPT permittivity and Born charges with their ground state (17 atoms, 81 k-points, further k-points of its own for the field's response): 22 s on 16 vCPUs (AMD EPYC).", "Together these used 2.3 vCPU-hours."]}}